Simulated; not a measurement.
{"formula": "Co4Nb2O9", "space_group": "P-3c1", "property": "electronic permittivity and Born charges", "method": {"name": "HSE06 perturbation theory, with the ions held, on the structure from r²SCAN+U (U = 2.3 eV on Co), in its magnetic order", "program": "dft", "known_error": "In our tests of HSE06 on 15 magnetic insulators, beside four in which it gave no value or didn't finish, the electronic permittivity was typically 6% from the measured one, and no crystal's mean error was much over 10%, except in two compounds of Eu, whose values were 20 and 51% too high."}, "notes": ["The indices and the reflectance, at normal incidence, hold well below the gap and above the vibrations, and the polarisability is by Clausius and Mossotti's relation. A single permittivity is a mean over directions, and the single index and the reflectance follow from the mean electronic permittivity. The principal indices are listed lowest first, and the birefringence is their spread.", "Tensors have x along a and y in the plane of a and b, and a Born tensor is that of the atom at its site's listed position, with a row for each direction of the field. An element's sites are numbered in the structure's order.", "The structure's stability wasn't tested in HSE06.", "The remaining notes are on the crystal's structure and ground state.", "In our tests on oxides, the gap in r²SCAN with a U missed measured ones by 0.5 eV on average, and was about as often too wide as too narrow.", "r²SCAN+U can choose the wrong magnetic order, or give one to a crystal that really has none."], "values": {"electronic_permittivity": 4.83, "refractive_index": 2.2, "principal_refractive_indices": [2.137, 2.226, 2.226], "birefringence": 0.089, "reflectance_below_the_gap": 0.14, "electronic_polarisability_Å3_per_formula_unit": 21.9, "electronic_permittivity_tensor": [[4.96, 0, 0], [0, 4.96, 0], [0, 0, 4.57]], "born_charges_e": [{"site": "Co1", "mean": 2.57, "tensor": [[2.49, 0.06, 0], [-0.06, 2.49, 0], [0, 0, 2.74]]}, {"site": "Co2", "mean": 2.21, "tensor": [[2.38, -0.06, 0], [0.06, 2.38, 0], [0, 0, 1.88]]}, {"site": "Nb", "mean": 6.14, "tensor": [[6.37, 0.1, 0], [-0.1, 6.37, 0], [0, 0, 5.69]]}, {"site": "O1", "mean": -2.44, "tensor": [[-3.03, 0, 0], [0, -1.69, 0.41], [0, 0.32, -2.61]]}, {"site": "O2", "mean": -2.42, "tensor": [[-1.87, 0.8, 0.59], [0.71, -3.26, -0.79], [0.68, -0.88, -2.14]]}]}, "structure": {"cell": {"a": 5.183, "c": 14.096}, "sites": [["Co", "4d", "1/3", "2/3", 0.0158], ["Co", "4d", "1/3", "2/3", 0.3056], ["Nb", "4c", 0, 0, 0.1415], ["O", "6f", 0.2874, 0, 0.25], ["O", "12g", 0.023, 0.3421, 0.9158]], "relaxed_in": "r²SCAN+U (U = 2.3 eV on Co)", "starting_structure": "a measured one from the Crystallography Open Database"}, "ground_state": {"method": "r²SCAN+U", "program": "dft", "energy_above_hull_meV_per_atom": 1, "magnetic_order": "antiferromagnetic"}, "run_times": {"this_property": ["HSE06 single point (30 atoms, 36 k-points, spin-polarised): 6.3 min on 16 vCPUs (Intel Xeon).", "HSE06 DFPT permittivity and Born charges with their ground state (30 atoms, 36 k-points, spin-polarised): 18 min on 32 vCPUs (AMD EPYC).", "Together these used 11 vCPU-hours."]}}